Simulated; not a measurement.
{"material": "amorphous Si₀.₆Hf₀.₄O₂ on 4H-SiC", "family": "amorphous insulators on GaN and silicon carbide", "design": {"channel": "4H-SiC", "host": "Si", "guest": "Hf", "share": 0.4, "nitrogen": 0}, "what": "band alignment of amorphous Si₀.₆Hf₀.₄O₂ on 4H-SiC(0001)", "method": "The line-up is the mean of 10 stacks in r²SCAN, and the insulator's edges are the median of 6 vibrating cells in dielectric-dependent PBE0. All were quenched with the learned potential PET-MAD. The channel's edges are HSE06's, with spin–orbit coupling. The code is our DFT code, but for the channel's lattice and spin–orbit shift and the permittivity, which are VASP's. The interfaces are abrupt, with no interlayer. A stack has a gap if r²SCAN gives it over 0.3 eV at its one k-point. The others are averaged in, and the barriers are unsound if they are the majority. The optical permittivity is from r²SCAN in VASP.", "check_against_measurements": {"summary": "Barriers for holes were compared with 18 photoemission values from three groups, mostly of simple oxides on GaN. A change of insulator within one group's values was 0.63 eV off, against 1.03 eV for predicting no change, but among the metal oxides alone it was hardly better than predicting no change. Barriers for electrons failed the same check (1.6 eV off, no better than no change), and oxynitrides, the interface's own dipole and the other properties are unchecked.", "properties": {"barrier for holes": {"bar": "missed, with an error in a change of 0.63 eV, where 0.5 was allowed and predicting no change gives 1.03", "least_change_taken_as_resolved": "0.65 eV"}}, "failed": {"barrier for electrons": "an error in a change of 1.63 eV, against a bar of 0.50 and 1.60 for predicting no change"}}, "known_limit": "Against 12 measured cases on GaN and SiC, ten of this method's conduction edges were within about 0.8 eV, as often high as low. MgO's was about 3 eV too low, and that of an oxide of Al and Ti 1.5 eV too high. So a change in the barrier for electrons between insulators was no better than predicting none.", "caveats": ["By our own rule, a cell is partly crystallised if its cations' strongest Bragg peak is over half a perfect crystal's. Glassy ones have 0.15 to 0.4 of it, and some lie between.", "The hybrid's gaps of these glasses can miss those of real films by about 2 eV either way. Silica's is 9.9 eV against a measured 8.9 (Afanas'ev and Stesmans, 2000), and MgO's barriers on GaN are 2.3 eV for holes and 0.1 for electrons, against a measured 1.2 and 2.8 (Supardan and colleagues, 2019)."], "against_photoemission": "This very pair wasn't compared. In the check's SiO₂ on 4H-SiC, the insulator's conduction edge over the channel's valence edge is 0.13 eV above one group's measured value, and the barrier for holes is 0.88 eV above one group's measured value. This design may miss by another amount.", "percent_of_stacks_with_a_gap": 100.0, "channel_gap_ev": 3.137, "values": {"electron_barrier_ev": 2.054, "hole_barrier_ev": 2.789, "insulator_gap_ev": 7.98, "density_g_cm3": 4.301, "optical_permittivity": 2.578}, "standard_errors_of_sampling": {"electron_barrier_ev": 0.214, "hole_barrier_ev": 0.184, "insulator_gap_ev": 0.139, "density_g_cm3": 0.071, "optical_permittivity": 0.025}, "partly_crystallised_but_counted_with_the_rest": {"stacks": "0 of 10", "cells_of_the_glass": "0 of 6"}, "definitions": "The barrier for holes is the channel's valence edge less the insulator's, and that for electrons is the insulator's conduction edge less the channel's. By our own rule, the glass's valence edge passes over one filled level for every 20 anions, which in oxides usually puts it 0.2 to 0.7 eV under the highest, and with nitrogen can put it further. Its conduction edge passes over up to as many empty levels that are spread over fewer than ten atoms.", "run_times": ["r²SCAN and HSE06 on the channel's crystal in our DFT code (8 atoms): 8 s on 16 vCPUs (Intel Xeon).", "melt, quench and vibrations of the glass with PET-MAD, 6 runs (105 atoms): 2,410 to 2,754 s each on 4 vCPUs (AMD EPYC).", "r²SCAN relaxation of the glass in our DFT code, 6 runs (105 atoms): 123 to 707 s each on 16 vCPUs (AMD EPYC, Intel Xeon).", "levels of the glass in our DFT code, once with HSE06 and twice with dielectric-dependent PBE0, 6 runs (105 atoms): 325 to 522 s each on 16 vCPUs (AMD EPYC).", "melt and quench of the insulator on the channel with PET-MAD, 10 runs (285 atoms): 1,143 to 1,670 s each on 16 vCPUs (AMD EPYC).", "r²SCAN relaxation of the stack in our DFT code, 10 runs (381 atoms): 181 to 527 s each on 16 vCPUs (AMD EPYC, Intel Xeon)."]}